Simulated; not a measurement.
{"formula": "Pt2Cu2P", "space_group": "Ccc2", "property": "plasma frequency and Fermi velocity", "method": {"name": "r²SCAN", "program": "The DFT code and BoltzTraP2 26.3.1", "known_error": "In our tests on 28 metals, its plasma frequencies missed the measured ones by 13% in the median and were mostly too high, most of all in the magnets Fe and FeSn, at 1.7 and 2.6 times the measured."}, "notes": ["BoltzTraP2 interpolated the bands from 596 irreducible k-points. The sums over the Fermi surface are at 300 K, without spin–orbit coupling. The plasma frequency is Drude's, unscreened. All electrons are taken to have one mean free path λ, which isn't calculated. Correlations that make electrons heavier are left out."], "values": {"plasma_frequency_eV": 3.37, "rms_fermi_velocity_1e5_m_per_s": 4.34, "resistivity_times_mean_free_path_1e-16_ohm_m2": 19.6, "lowest_plasma_frequency_eV": 2.97, "highest_plasma_frequency_eV": 3.62, "resistivity_times_mean_free_path_along_best_axis_1e-16_ohm_m2": 16.1, "resistivity_times_mean_free_path_along_worst_axis_1e-16_ohm_m2": 24.9}, "structure": {"cell": {"a": 7.06, "b": 7.116, "c": 5.496}, "sites": [["Pt", "8d", 0.2069, 0.0503, 0], ["Cu", "8d", 0.0471, 0.3008, 0.3232], ["P", "4c", 0.25, 0.25, 0.6595]], "relaxed_in": "r²SCAN", "starting_structure": "a calculated one from the Alexandria database"}, "ground_state": {"method": "r²SCAN", "program": "dft", "energy_above_hull_meV_per_atom": 97, "magnetic_order": "none"}, "notes_on_the_results": {"notes": ["The plasma frequency is 3.62 eV along a, 3.48 along b and 2.97 along c, with a root mean square of 3.37. On their own k-mesh, these sums have 0.32 states per eV and atom at the Fermi level.", "The resistivity times λ is 16.1 × 10⁻¹⁶ Ω m² along a, 19.8 along b and 24.9 along c, with a harmonic mean of 19.6."]}, "run_times": {"this_property": ["r²SCAN single point with band energies, 5 runs (10 atoms, 320 k-points): from 14 s (bands at 320 k-points) to 45 s (bands at 596 k-points) on 16 vCPUs, summing to 2.6 min.", "BoltzTraP2, band interpolation and Boltzmann transport, 3 runs (10 atoms): from 3 s (4 bands, 111 irreducible k-points) to 5 s (5 bands, 252 irreducible k-points) on 4 vCPUs (AMD EPYC), summing to 12 s.", "Together these used 43 vCPU-minutes."]}}